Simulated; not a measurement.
{"step": "Si–H + H in a bond of the channel → bare Si + H₂, in a cell of charge +1", "site": "a dangling bond on Si, backed by two Si and one Ge", "place": "0.4 Å into the Si₀.₇₅Ge₀.₂₅ from interface 1, the upper (001) face of Si₀.₇₅Ge₀.₂₅ under SiO₂", "stack": "HfO₂/SiO₂ on Si₀.₇₅Ge₀.₂₅(001)", "series": ["H that takes the H off one passivated site (at H104, a dangling bond on Si, backed by two Si and one Ge) in a stack of HfO₂/SiO₂ on Si₀.₇₅Ge₀.₂₅(001), by that H", "the step X–H + H in a bond of the channel → bare X + H₂, in a cell of charge +1 (X is the site's own atom), at the dangling bonds in a stack of HfO₂/SiO₂ on Si₀.₇₅Ge₀.₂₅(001)", "X–H + H in a bond of the channel → bare X + H₂, in a cell of charge +1 (X is the site's own atom), at the dangling bond that H104 leaves in a stack of HfO₂/SiO₂ on Si(001), and in stacks of the same bonding, by the channel's share of Ge"], "model": "The clean cell has 289 atoms and is 10.9 × 10.9 Å in the plane. It repeats 16 Å of Si₀.₇₅Ge₀.₂₅, 6 Å of amorphous SiO₂, 10 Å of amorphous HfO₂ and 6 Å of amorphous SiO₂, with no vacuum. The cell is a periodic stack of 16 Å of Si₀.₇₅Ge₀.₂₅(001), at Si's r²SCAN lattice in the plane, and 10 Å of amorphous HfO₂, of about 9.5 g/cm³, with 6 Å of amorphous SiO₂ between them on each side. The alloy is ordered, and its outermost plane on each face is all Si. The channel's two faces have 24 Si–O and 4 Si–H bonds, and 2 Si–Si between their own atoms. The film has just enough oxygen to close every shell. The learned potentials NEP89 and PET-MAD melted the film and cooled it over about 160 ps, with restraints that kept the faces' chosen bonds, the layers and a small dipole, and kept it from crystallising. It was chosen from several such quenches for a clean gap and a weak field in the channel, in r²SCAN, as HfO₂/SiO₂ on Si(001), whose elements were then changed. r²SCAN made and undid 12 defects in it, to let it settle, and relaxed its atoms and its period. A real interface has many local structures, and this is only one model.", "method": "Plane-wave PAW DFT in our DFT code, with waves that fade out about a cutoff of 510 eV and end at 561, the one k-point (¼, ¼, ¼) and 0.01 eV of Gaussian smearing. A model of springs sketched routes for this step, with its possible partners and the sides from which they meet. A learned potential followed those, and proposed 2 routes. The meta-GGA r²SCAN took a single point at each one's top, and relaxed the ends of each, with all atoms free in a fixed lattice. It ran a climbing-image nudged elastic band of five inner images on 2 of them, and the one with about the lowest top is given, with a preference for the named bonds and for low ends. The screened hybrid HSE06 then relaxed that route's ends and band again. The values in the double range-separated hybrid HISS are single points on HSE06's structures. A charge's periodic images are removed by this study's own solution of Komsa and Pasquarello's model for layered dielectrics. A band edge is the bulk's in the same functional, lined up by the potential in its layer. Every functional's start, top and end were solved with a search for lower electronic states. This is one step at one site of one model, and another mechanism can be lower. The energies have no vibrations, tunnelling or temperature.", "known_errors": "Against 10 measured activation energies of H₂'s reaction with dangling bonds and of the H's loss, with zero-point terms, HSE06 was 0.35 eV off on average (16% of their size). That missed our marks, but beat predicting no change between like cases. The others' mean misses were: HISS 0.36 eV (17%), r²SCAN 0.39 eV (18%). At the Si and Ge of a channel, its barriers counted from H₂ in the gas were on average 0.33 eV too low (21%), and its energies to free an H atom 0.48 eV too high (18%). Some of the measured barriers count from H₂ dissolved in the oxide, which could move that first error by 0.1 eV (6%) either way. Those are all in Si, SiGe, SiC or SiO₂, and no other material's, passivant's or step's energy was checked. This stack's HSE06 barrier for holes from amorphous HfO₂ into amorphous SiO₂, as a mean over its interfaces, is 0.54 eV (53%) under the median of 2 laboratories' measurements. In 162 cases drawn at random, a wider search from another seed found a top over 0.1 eV lower in r²SCAN for 11, by up to 1.05 eV (65% of its barrier). In 124 cases, VASP's r²SCAN barrier on the same structures differed by 0.01 eV on average (0.9%). A site alone was relaxed once from the clean stack's structure, with no search for lower forms. ", "notes": ["In r²SCAN another route's start, with the reactants placed otherwise, lies 0.11 eV under this one's, so the barrier from there is that much higher."], "conventions": "The reaction energy is the end's less the start's. Each is this route's own local minimum, with the reactants or the products side by side, and their lowest form can lie well under it. Atoms keep their numbers in the clean stack, but for added ones and the site's own H, which follow those, and z runs across the layers. Each near atom is given in one periodic image, so a bond may cross the cell's edge. An IAO charge is an atom's charge in our DFT code's intrinsic atomic orbitals. This thin cell's gap is wider than the bulk's, so it can hold a carrier on atoms that it would leave in a thick layer.", "bonds_in_HSE06": {"broken": ["Si82–H291", "Si93–H290", "Si93–H291"], "formed": ["Si82–Si93", "H290–H291"]}, "barrier_eV": {"HSE06": 0.83, "HISS": 0.98, "r²SCAN": 0.85}, "reverse_barrier_eV": {"HSE06": 0.57, "HISS": 0.59, "r²SCAN": 0.64}, "reaction_energy_eV": {"HSE06": 0.26, "HISS": 0.39, "r²SCAN": 0.21}, "eV over the neutral dangling bond alone, H₂ in the gas and a hole at the valence edge of Si₀.₇₅Ge₀.₂₅": {"start": {"HSE06": -0.19, "HISS": -0.4, "r²SCAN": 0.03}, "top": {"HSE06": 0.64, "HISS": 0.58, "r²SCAN": 0.87}, "end": {"HSE06": 0.06, "HISS": -0.01, "r²SCAN": 0.24}}, "agreement_of_the_functionals": {"spread_of_the_barrier": "0.15 eV, or 18% of HSE06's barrier", "all_give_the_reaction_energy_one_sign": true}, "paths": {"HSE06": {"distance_along_it_angstrom": [0.0, 0.63, 1.22, 1.85, 2.42, 3.08, 3.58], "uncorrected_energy_eV": [0.0, 0.22, 0.82, 0.44, 0.33, 0.28, 0.27], "lengths_angstrom": {"Si82–Si93": [3.06, 2.7, 2.47, 2.35, 2.34, 2.34, 2.34], "Si82–H291": [1.63, 1.63, 2.01, 2.62, 3.02, 3.42, 3.73], "Si90–H291": [3.02, 2.74, 2.9, 3.18, 3.42, 3.56, 3.74], "Si93–H290": [1.49, 1.49, 1.59, 1.95, 2.22, 2.72, 2.86], "Si93–H291": [1.62, 1.65, 1.62, 1.9, 2.2, 2.67, 2.84], "H290–H291": [2.24, 1.8, 1.11, 0.78, 0.76, 0.75, 0.75]}}, "r²SCAN": {"distance_along_it_angstrom": [0.0, 0.66, 1.31, 2.12, 2.61, 3.58, 3.96], "uncorrected_energy_eV": [0.0, 0.21, 0.83, 0.44, 0.34, 0.25, 0.25], "lengths_angstrom": {"Si82–Si93": [3.12, 2.73, 2.47, 2.35, 2.34, 2.33, 2.33], "Si82–H291": [1.65, 1.62, 2.04, 2.77, 3.06, 3.75, 3.82], "Si90–H291": [2.99, 2.73, 2.9, 3.24, 3.38, 3.6, 3.74], "Si93–H290": [1.49, 1.48, 1.6, 2.1, 2.5, 2.81, 3.06], "Si93–H291": [1.62, 1.66, 1.63, 2.06, 2.36, 3.04, 2.99], "H290–H291": [2.28, 1.86, 1.1, 0.77, 0.75, 0.75, 0.75]}}}, "hydrogen's_vibrations_in_r²SCAN": {"moving_atoms_with_all_others_held": ["H290", "H291"], "harmonic_modes_per_cm": {"start": [344, 544, 605, 827, 1761, 2145], "top": ["1042i", 430, 595, 802, 1645, 1814], "end": [102, 191, 209, 226, 288, 4353]}, "zero_point_energy_to_add_eV": {"barrier": {"H": -0.058, "D": -0.041}, "reverse_barrier": {"H": -0.005, "D": -0.004}, "reaction_energy": {"H": -0.053, "D": -0.038}}}, "rates": {"about": "Estimates as (kT/h) exp(−barrier/kT), with any zero-point term above, and with no entropy or tunnelling. They are for atoms that already lie as at that end, so the supply of a reactant isn't in them. A barrier under 0.15 eV has none, nor has a path with no top between its ends, or an end that is held or that lies over a dip. The isotope ratio is from the harmonic partition functions of the modes above. An error of 0.1 eV is a factor of 18 at 125 °C, and of 6 at 400 °C.", "forward at 125 °C": {"log10_per_second": {"HSE06": 3.1, "HISS": 1.2, "r²SCAN": 2.9}, "spread_in_decades": 1.9, "rate_over_that_with_D_for_every_moving_H": 1.9}, "forward at 400 °C": {"log10_per_second": {"HSE06": 7.4, "HISS": 6.2, "r²SCAN": 7.2}, "spread_in_decades": 1.2, "rate_over_that_with_D_for_every_moving_H": 1.6}, "reverse at 125 °C": {"log10_per_second": {"HSE06": 5.8, "HISS": 5.5, "r²SCAN": 4.9}, "spread_in_decades": 0.9, "rate_over_that_with_D_for_every_moving_H": 2.5}, "reverse at 400 °C": {"log10_per_second": {"HSE06": 8.9, "HISS": 8.8, "r²SCAN": 8.4}, "spread_in_decades": 0.5, "rate_over_that_with_D_for_every_moving_H": 2.2}}, "electrons_in_HSE06": {"gap of Si₀.₇₅Ge₀.₂₅, eV": 0.91, "start": {"iao_charges": {"H290": -0.04, "H291": -0.1, "Si93": 0.29, "Si82": 0.15, "Si90": 1.11}, "localised orbitals over the valence edge of Si₀.₇₅Ge₀.₂₅": [{"eV": 0.79, "spin": "both", "filling": 0.0, "largest_shares": {"Si82": 0.15, "Si93": 0.15, "H291": 0.09, "Si92": 0.04}}]}, "top": {"iao_charges": {"H290": 0.04, "H291": 0.13, "Si93": 0.13, "Si82": -0.06, "Si90": 1.1}, "localised orbitals over the valence edge of Si₀.₇₅Ge₀.₂₅": [{"eV": 0.95, "spin": "both", "filling": 0.0, "largest_shares": {"Si93": 0.09, "Ge87": 0.06, "Si92": 0.06, "H291": 0.06}}]}, "end": {"iao_charges": {"H290": 0.02, "H291": 0.0, "Si93": 0.18, "Si82": -0.08, "Si90": 1.11}, "localised orbitals over the valence edge of Si₀.₇₅Ge₀.₂₅": [{"eV": 0.41, "spin": "both", "filling": 0.0, "largest_shares": {"Si93": 0.3, "Si71": 0.09, "Ge79": 0.06, "Ge87": 0.05}}]}}, "ends_in_HSE06": {"start": [{"atom": "H290", "bonds_angstrom": {"Si93": 1.489}}, {"atom": "H291", "bonds_angstrom": {"Si93": 1.618, "Si82": 1.634}, "bond_angles_degrees": [140.0]}, {"atom": "Si93", "bonds_angstrom": {"H290": 1.489, "H291": 1.618, "Ge87": 2.401, "Si92": 2.415}, "bond_angles_degrees": [92.3, 100.4, 112.5, 114.7, 116.6, 117.0]}, {"atom": "Si82", "bonds_angstrom": {"H291": 1.634, "Si90": 2.325, "Si77": 2.332, "Ge74": 2.378}, "bond_angles_degrees": [97.8, 105.9, 108.4, 109.9, 111.8, 121.9]}, {"atom": "Si90", "bonds_angstrom": {"O101": 1.606, "O98": 1.624, "Ge81": 2.321, "Si82": 2.325}, "bond_angles_degrees": [104.2, 104.9, 106.4, 109.1, 113.3, 119.2]}], "end": [{"atom": "H290", "bonds_angstrom": {"H291": 0.749}}, {"atom": "H291", "bonds_angstrom": {"H290": 0.749}}, {"atom": "Si93", "bonds_angstrom": {"Ge87": 2.338, "Si82": 2.338, "Si92": 2.426}, "bond_angles_degrees": [111.2, 116.9, 125.0]}, {"atom": "Si82", "bonds_angstrom": {"Si93": 2.338, "Si77": 2.353, "Si90": 2.354, "Ge74": 2.396}, "bond_angles_degrees": [91.3, 100.1, 108.3, 113.0, 114.9, 123.3]}, {"atom": "Si90", "bonds_angstrom": {"O101": 1.613, "O98": 1.625, "Ge81": 2.344, "Si82": 2.354}, "bond_angles_degrees": [105.5, 105.6, 106.7, 109.2, 109.5, 120.1]}]}, "near_atoms_in_HSE06_angstrom": {"start": {"H291": [0.08, -0.06, -0.8], "H290": [0.5, -1.13, 1.13], "Si93": [0.28, -1.58, -0.28], "Si82": [-0.71, 0.77, -1.96], "Si90": [-2.31, 1.78, -0.61], "O101": [-1.84, 2.53, 0.73], "O98": [-3.29, 0.57, -0.14], "Si92": [-1.67, -2.99, -0.49], "Ge87": [2.21, -2.22, -1.54], "O105": [3.29, 1.4, 0.8], "Si77": [0.85, 2.02, -3.16], "O120": [-2.21, 1.11, 2.88], "Ge74": [-1.91, -0.73, -3.36], "O103": [-2.43, -3.07, 0.97], "Si119": [-2.3, 2.59, 2.29], "O289": [2.58, 0.7, 3.26], "Si83": [-3.23, -2.09, -1.97], "O214": [-2.89, -1.41, 2.96], "Si89": [-4.33, -0.62, -0.55], "Ge79": [0.81, -3.52, -3.12], "Si254": [-2.81, -0.04, 3.84], "O201": [1.78, -1.62, 4.27], "Ge81": [-3.35, 3.31, -2.0], "Si84": [-0.63, -4.8, -1.67], "Si138": [2.65, -0.26, 4.56], "O272": [-3.81, 3.19, 2.39], "Si66": [-0.57, 3.35, -4.54], "Ge73": [-4.71, 1.85, -3.32], "Si91": [-4.86, 4.43, -0.61]}, "top, those over 0.1 Å from the start": {"H291": [0.0, 0.0, 0.0], "H290": [0.34, -0.76, 0.74], "Si93": [0.17, -1.47, -0.68], "Si82": [-0.61, 0.58, -1.82]}, "end, those over 0.1 Å from the start": {"H291": [-0.18, -0.49, 1.68], "H290": [0.52, -0.74, 1.78], "Si93": [0.17, -1.5, -0.95], "Si82": [-0.59, 0.51, -1.89], "Si90": [-2.21, 1.65, -0.62], "O101": [-1.78, 2.44, 0.72], "Ge87": [2.36, -2.14, -1.46], "Ge74": [-2.01, -0.67, -3.42], "Ge79": [0.71, -3.39, -3.04], "Ge81": [-3.28, 3.24, -1.97]}}, "other_routes_in_r²SCAN": ["Its top lies 0.01 eV over the given one's."], "run_times": ["r²SCAN relaxation in our DFT code (289 atoms): 197 s on 16 vCPUs (AMD EPYC).", "r²SCAN single point with a search for lower states in our DFT code, 5 runs (288 to 290 atoms): 242 to 680 s each on 32 vCPUs (AMD EPYC).", "sketches of the reaction's routes from a model of springs: 2 s on 2 vCPUs (AMD EPYC).", "searches for saddles and their ends with a learned potential, and not DFT (290 atoms): 63 s on one shared H100.", "r²SCAN single point in our DFT code, 2 runs (290 atoms): 93 to 221 s each on 16 vCPUs (AMD EPYC, Intel Xeon).", "r²SCAN relaxation of a reaction's end in our DFT code, 4 runs (290 atoms): 229 to 468 s each on 16 vCPUs (AMD EPYC).", "r²SCAN elastic band in our DFT code, 2 runs (290 atoms): 1,194 to 1,581 s each on 32 vCPUs (AMD EPYC).", "r²SCAN relaxation of a reaction's end in our DFT code (288 atoms): 246 s on 32 vCPUs (AMD EPYC).", "HSE06 relaxation in our DFT code (289 atoms): 642 s on 32 vCPUs (AMD EPYC).", "HSE06 single point with a search for lower states in our DFT code, 4 runs (288 to 290 atoms): 65 to 87 s each on one H200.", "HSE06 relaxation of a reaction's end in our DFT code, 3 runs (288 to 290 atoms): 25 to 37 s each on one H200.", "HSE06 elastic band in our DFT code (290 atoms): 196 s on one H100.", "HSE06 single point with a search for lower states in our DFT code (290 atoms): 85 s on one H100.", "HISS single point with a search for lower states in our DFT code, 3 runs (288 to 290 atoms): 97 to 116 s each on one H200.", "HISS single point with a search for lower states in our DFT code, 2 runs (289 to 290 atoms): 101 to 105 s each on one H100.", "r²SCAN displacements of hydrogen in our DFT code, 3 runs (290 atoms): 836 to 1,060 s each on 16 vCPUs (AMD EPYC)."]}